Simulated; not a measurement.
{"formula": "Nb3Fe8Pt", "space_group": "P3m1", "property": "magnetocrystalline anisotropy and orbital moments", "method": {"name": "r²SCAN with spin–orbit coupling, in the projected form, by second variation, summed by tetrahedra, without the spins' canting", "program": "dft", "known_error": "On 20 ferromagnetic metals in our tests, given their measured structures and orders, it had the measured easy direction for 16 and the anisotropy constant within a factor of two for 10, but another order can reverse its sign. r²SCAN has no unique form for spins that can tilt. On 60 random magnets with small cells, in the DFT code but with smearing, older PAW data and coarser k-meshes, the spin–orbit part in its multicollinear form, which we trust less, differed from the projected form's by a median of 21%, and had the other sign for 6."}, "notes": ["With so heavy an element, second variation can be a third off a self-consistent result.", "The anisotropy is for 0 K, and includes the dipolar energy. We haven't tested the orbital moments against measurements.", "An element's sites are numbered as they come in the structure.", "The remaining notes are on the crystal's structure and ground state.", "r²SCAN puts the magnetic metals Cr, Fe and Co too low in energy beside many of their compounds, so one that has been made can seem unstable, most of all where that element is among its competing phases.", "r²SCAN can give a metal moments that are too large, or that the real one lacks, and can choose the wrong order."], "caution": "The crystal's structure or ground state is in some doubt; see the notes after the results.", "values": {"anisotropy_constant_MJ_per_m3": -2.31, "anisotropy_energy_meV_per_magnetic_atom": -0.29, "easy_plane_at_right_angles_to": "c", "direction_is_clear_of_the_k_point_error": true, "field_that_turns_it_out_of_the_plane_T": 4.6, "spin_magnetisation_T": 1.27, "orbital_moments_μB": {"spins along c": {"Nb1": -0.027, "Nb2": 0.013, "Nb3": -0.025, "Fe1": 0.041, "Fe2": 0.056, "Fe3": 0.06, "Fe4": 0.054, "Pt": 0.086}, "spins along a": {"Nb1": -0.047, "Nb2": -0.002, "Nb3": -0.019, "Fe1": 0.049, "Fe2": 0.088, "Fe3": 0.06, "Fe4": 0.071, "Pt": 0.101}}}, "structure": {"cell": {"a": 4.85, "c": 7.896}, "sites": [["Nb", "1a", 0, 0, 0], ["Nb", "1a", 0, 0, 0.3876], ["Nb", "1b", "1/3", "2/3", 0.5233], ["Fe", "1c", "2/3", "1/3", 0.4475], ["Fe", "1c", "2/3", "1/3", 0.9494], ["Fe", "3d", 0.4976, 0.5024, 0.1993], ["Fe", "3d", 0.8351, 0.1649, 0.6989], ["Pt", "1b", "1/3", "2/3", 0.8935]], "relaxed_in": "r²SCAN", "starting_structure": "a calculated one from the Alexandria database"}, "ground_state": {"method": "r²SCAN", "program": "dft", "energy_above_hull_meV_per_atom": 68, "magnetic_order": "ferrimagnetic"}, "notes_on_the_results": {"notes": ["Spin–orbit coupling is added to the collinear state by second variation. In r²SCAN the spin moments within atomic spheres are Nb1 −0.66, Nb2 −0.38, Nb3 −0.48, Fe1 2.60, Fe2 2.63, Fe3 2.54, Fe4 2.51, Pt 0.23 μB. The magnetic atoms are taken to be those of Fe1, Fe2, Fe3 and Fe4.", "The spins lie in the plane at right angles to c. Along c they cost 0.290 meV per magnetic atom more, so K = −2.31 MJ/m³, to within about 0.10 from the k-points and how they are summed.", "In meV per magnetic atom, the energy along a less that along c is made of −0.279 from spin–orbit coupling in second variation with smearing, −0.013 from removing the smearing and +0.001 from the dipolar fields between the atoms (without a sample's shape). Half the change in each element's spin–orbit energy is Nb −0.009, Fe −0.091, Pt −0.129. That splits what two elements cause together equally between them, and would add up to the first part if second order were exact.", "Orbital moments are means over a site's atoms, projected on orthogonalised (Löwdin) atomic orbitals, in second variation, and positive where parallel to the atom's spin.", "As a magnet it has no easy axis, and so no magnetic hardness.", "The dipolar part is summed over the spin density of the run without spin–orbit coupling. It leaves out each atom's field on itself, taking an atom to be all the points that lie nearest to it.", "In its projected form, r²SCAN sees the spin density only along the direction that is being tested, so a tilt of the spins away from that direction has no exchange field. Symmetry lets the spins cant when they lie along some of these directions. The projected form leaves out the energy of that canting, which can exceed the whole anisotropy, and reverse its sign.", "The finest k-mesh has 2,304 points. The directions' energies are summed on it by tetrahedra, which have no smearing but converge more slowly with the k-mesh. The density, the spin and orbital moments and the elements' shares have a Gaussian smearing of 0.1 eV. The PAW data and the cutoff, of 627 eV, are the defaults of the DFT code.", "The remaining notes are on the crystal's structure and ground state.", "Another structure of this formula, one from OQMD in space group R3m, lies 17 meV per atom below the crystal."]}, "run_times": {"this_property": ["r²SCAN single point (12 atoms, 288 k-points, spin-polarised): 62 s on 4 vCPUs (Intel Xeon).", "NumPy and SciPy, dipolar sum over the spin density: 6 s on 4 vCPUs (Intel Xeon).", "r²SCAN single point with force-theorem magnetic anisotropy, continued from the converged state (12 atoms, 288 k-points, 2,304-point k-mesh for the non-self-consistent bands, spin-polarised): 16 min on 4 vCPUs (Intel Xeon).", "Together these used 68 vCPU-minutes."]}}